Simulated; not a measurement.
{"formula": "Au2GeS3", "space_group": "Cmc2_1", "property": "relaxed structure and formation energy", "method": {"name": "r²SCAN+rVV10", "program": "our DFT code", "known_error": "On layered crystals in our tests, it missed measured formation enthalpies by 0.08 eV per atom and volumes by 1.9% on average. Its competing phases and elements may have used any of our builds. Put on one zero, their energies agreed within 0.13 meV per atom in nine of ten, but about one magnetic run in fifty ended in another state."}, "notes": ["A learned potential took the relaxation's first steps, and DFT finished it. No distortion of lower symmetry was looked for, except any that an order of spins or orbitals brings, so the crystal may be unstable against one.", "The values with spin–orbit coupling rest on a further run, with no atom moved. All the others leave it out. In our tests on six compounds, our DFT code and VASP differed by 0.01 eV per atom on average in the coupling's effect on the formation energy.", "The hull is built from a list of measured and predicted phases of these elements, in the same method. Most of those were relaxed by a learned potential and then loosely by DFT, which in a few left the potential's cell as it was.", "In our tests the cohesive energies of 22 transition metals missed by 0.4 eV per atom on average, and a compound carries its elements' errors in proportion.", "A label such as S1 counts that element's sites, in the structure's order.", "The formation energy is relative to fcc Au, diamond Ge and orthorhombic S₈."], "caution": "Some of these results are doubtful; see the notes after them.", "values": {"formation_energy_eV_per_atom": -0.18, "energy_above_hull_meV_per_atom": 49, "cohesive_energy_eV_per_atom": 3.67, "band_gap_eV": 1.04, "gap_is_direct": false, "least_direct_gap_eV": 1.44, "density_g_per_cm3": 6.76, "volume_Å3_per_atom": 23.04, "magnetic_order": "none", "formation_energy_with_spin_orbit_eV_per_atom": -0.166, "band_gap_with_spin_orbit_eV": 0.94, "least_direct_gap_with_spin_orbit_eV": 1.34, "dimensions_of_bonding": 2, "is_polar": true, "nearest_neighbours_Å": {"Ge–S": 2.22, "Au–S": 2.32}, "neighbours": {"Au": "2 S at 2.32 and 2.33 Å (165° apart) [1 more S at 3.48 Å]", "Ge": "4 S (1 at 2.22, 2 at 2.23 and 1 at 2.27 Å) [GeS₄ tetrahedron, angles 103 to 114°]", "S1": "2 Ge at 2.22 and 2.27 Å (113° apart)", "S2": "1 Ge at 2.23 Å and 2 Au at 2.32 and 2.33 Å"}, "shortest_distances_of_other_pairs_Å": {"Au–Au": 3.04, "Au–Ge": 3.46, "Ge–Ge": 3.75}, "lowest_mixture_of_other_formulas": [{"formula": "GeS2", "space_group": "I-42d", "share_of_atoms": 0.5, "formation_energy_eV_per_atom": -0.399, "structure_is_from": "the Materials Project"}, {"formula": "AuS", "space_group": "C2/m", "share_of_atoms": 0.333, "formation_energy_eV_per_atom": -0.089, "structure_is_from": "our own calculations"}, {"formula": "Au", "share_of_atoms": 0.167}], "energy_above_that_mixture_meV_per_atom": 49}, "structure": {"cell": {"a": 11.521, "b": 7.906, "c": 6.072}, "sites": [["Au", "8b", 0.138, 0.0065, 0], ["Ge", "4a", 0, 0.3608, 0.334], ["S", "4a", 0, 0.376, 0.707], ["S", "8b", 0.1629, 0.2192, 0.2584]], "relaxed_in": "r²SCAN+rVV10", "before_relaxation": {"source": "a calculated one from the Alexandria database", "space_group": "Cmc2_1", "cell": {"a": 13.638, "b": 7.93, "c": 6.159}, "sites": [["Au", "8b", 0.1257, 0.0048, 0], ["Ge", "4a", 0, 0.3576, 0.3218], ["S", "4a", 0, 0.3789, 0.692], ["S", "8b", 0.1429, 0.2197, 0.2558]]}}, "notes_on_the_results": {"notes": ["Through its 4 S, Ge shares corners with 2 Ge (Ge–S–Ge 113°). That count leaves out Au.", "The strongest bonds, judged by their lengths, form layers, and the shortest contact between those is Au–S at 3.48 Å.", "Learned potentials relaxed some other structures of this formula and put them higher, and DFT didn't calculate them, so one may still be lower.", "No moments survive from a start with parallel spins.", "The band gap is indirect, from Γ to a point near k = (0, 0.72, 0). The least direct gap lies at a point near k = (0, 0.11, 0). Here k is in the reciprocal axes of the conventional cell.", "At its size, the gap in r²SCAN+rVV10 is typically 20 to 40% too narrow, by our tests, and can be under half the real one."]}, "run_times": {"relaxation_and_ground_state": ["The learned potential PET-MAD, first guess at the structure, which DFT may not use (12 atoms): 15 s on 4 vCPUs (AMD EPYC).", "Our DFT code, r²SCAN+rVV10 single point, 2 runs (12 atoms): 12 s (24 k-points) and 25 s (36 k-points, spin-polarised) on 4 vCPUs (AMD EPYC).", "Our DFT code, r²SCAN+rVV10 relaxation, 2 runs (12 atoms, 36 k-points): 34 s (5 steps) and 52 s (10 steps) on 4 vCPUs (AMD EPYC).", "Our DFT code, r²SCAN+rVV10 relaxation (12 atoms, 144 k-points, 2 steps): 11 s on 16 vCPUs (AMD EPYC).", "Our DFT code, r²SCAN+rVV10 single point with band energies (12 atoms, 36 k-points, bands at 57 k-points): 11 s on 16 vCPUs (AMD EPYC).", "Our DFT code, r²SCAN+rVV10 single point with band energies, 2 runs (12 atoms, 36 k-points): 15 s (bands at 7 k-points) and 20 s (bands at 19 k-points) on 4 vCPUs (AMD EPYC).", "Our DFT code, r²SCAN+rVV10+SOC single point with band energies (12 atoms, 24 k-points, bands at 12 k-points): 15 s on 16 vCPUs (AMD EPYC).", "Together these used 21 vCPU-minutes."]}}